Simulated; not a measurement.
{"formula": "KNa2SmI6", "space_group": "R3", "property": "band gap", "method": {"name": "HSE06, without phonons or spin–orbit coupling, but for the values that name the coupling", "program": "our DFT code"}, "notes": ["Real 4f levels can lie within the gap, and absorb light below it.", "Coordinates of k are in the reciprocal axes of the conventional cell.", "The remaining notes are on the crystal's structure and ground state.", "Sm is calculated as trivalent, with its 4f electrons held in the core, so their moment and levels are left out. Its PAW file is pslibrary's, regenerated with an added f projector that was set by agreement with VASP.", "Sm's empty 4f level may really lie below the conduction band, and narrow the gap.", "The ground state's values with spin–orbit coupling are our DFT code's without it, plus the changes that VASP finds in r²SCAN, since our DFT code can't add it with our PAW files that hold 4f electrons in the core."], "caution": "The crystal's structure or ground state is in some doubt; see the notes after the results.", "structure": {"cell": {"a": 8.012, "c": 22.07}, "sites": [["K", "3a", 0, 0, 0], ["Na", "3a", 0, 0, 0.1878], ["Na", "3a", 0, 0, 0.6994], ["Sm", "3a", 0, 0, 0.513], ["I", "9b", 0.0108, 0.3375, 0.1051], ["I", "9b", 0.0543, 0.7073, 0.2672]], "relaxed_in": "r²SCAN+rVV10", "starting_structure": "a calculated one from the Alexandria database"}, "values": {"band_gap_eV": 4.39, "gap_type": "indirect", "valence_top_at": "Γ", "conduction_bottom_at": "zone-boundary point k = (0.5, 0, 0.5)", "least_direct_gap_eV": 4.46, "least_direct_gap_at": "Γ", "band_gap_with_spin_orbit_eV": 4.05, "least_direct_gap_with_spin_orbit_eV": 4.12}, "ground_state": {"method": "r²SCAN+rVV10", "program": "our DFT code", "energy_above_hull_meV_per_atom": 37, "band_gap_eV": 3.78, "band_gap_with_spin_orbit_eV": 3.44, "magnetic_order_without_4f_moments": "none"}, "notes_on_the_results": {"notes": ["The gap with spin–orbit coupling is HSE06's, less the 0.34 eV that the coupling takes from the gap in VASP's r²SCAN on this structure. That is only an estimate, and may be too wide, since VASP's band edges weren't searched for. The least direct gap with it is estimated in the same way. The coupling can't be added in our DFT code, since our PAW files with 4f electrons in the core are only scalar-relativistic.", "The remaining notes are on the crystal's structure and ground state.", "The ground state's band edges weren't searched for again with spin–orbit coupling, so its gap with that may be too wide."], "on_the_method": {"known_error": "In our tests on ten ionic halides to which it gave 4 to 6 eV, HSE06 was 1.1 to 2.6 eV narrower than the measured band gap."}}, "run_times": {"this_property": ["Our DFT code, HSE06 single point with band energies (10 atoms, 16 k-points, bands at 2 k-points): 39 s on 16 vCPUs (AMD EPYC)."]}}